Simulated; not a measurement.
{"formula": "ZnMnIn4S8", "space_group": "Cm", "property": "lattice thermal conductivity", "of": {"temperature_K": 300}, "method": {"name": "the phonons' Boltzmann equation with three-phonon, four-phonon and isotope scattering but none by spins, and wave-like tunnelling between branches, on forces from r²SCAN+rVV10", "program": "The DFT code, phono3py 4.13 and FourPhonon 1.3, with our own scripts for the force constants", "known_error": "In our test of r²SCAN+rVV10 near 300 K on 14 crystals of layers or chains, and none of molecules, it was typically a factor of 1.4 from the measured value, and mostly too high. None of those was a metal or a magnet, or held hydrogen."}, "notes": ["The crystal is taken as perfectly ordered, and any mixing of its elements on one kind of site, as in a solid solution, would usually lower the conductivity, and greatly if their masses differ widely.", "The conductivity is a mean over directions, for the perfect lattice as it is at 0 K, whether or not that survives to this temperature.", "The force constants were fitted to the forces in 70 randomly displaced supercells, with Born charges found by perturbation theory with PBEsol+U, on the crystal as relaxed in that, with a U of 3.9 eV on Mn.", "Across weak bonds the value is the least sure: in three layered crystals, other random supercells moved it by 11 to 24%, and the ratio of the best direction to the worst by up to 37%.", "The strongest bonds set the cubic forces' share, which says little of a loosely held atom.", "The carriers' medians are weighted by the heat that each mode carries, and that of the free path needn't be the product of the other two. These medians follow whichever modes still carry the heat, so more scattering can raise them.", "The carriers' speed along a direction is only its part that way, and the figures that name no direction are of the mean.", "Branches are counted from the lowest at each wavevector.", "The phonons' mesh has 546 wavevectors, and a listed mode's share of the heat is that of all its equivalent wavevectors together. The modes nearest Γ also stand for the longer waves that the mesh misses, so their shares, and those of the lowest frequencies, depend on the mesh.", "Tunnelling between branches is in the conductivity, and is left out of the shares of the heat and of the medians.", "An element's sites are numbered in the order in which the structure lists them.", "The heat capacity and the diffusivity too are the vibrations' alone.", "Wavevectors q are in the reciprocal axes of the conventional cell.", "The remaining notes are on the crystal's structure and ground state.", "Without a U, the gap in r²SCAN+rVV10 of a compound with moments on an open d shell can be several times too narrow.", "r²SCAN+rVV10 can choose the wrong magnetic order, or give one to a crystal that really has none."], "structure": {"cell": {"a": 24.998, "b": 3.879, "c": 6.701, "beta": 95.28}, "sites": [["Zn", "2a", 0, 0, 0], ["Mn", "2a", 0.1474, 0, 0.3855], ["In", "2a", 0.3007, 0, 0.7715], ["In", "2a", 0.4986, 0, 0.5113], ["In", "2a", 0.6453, 0, 0.8917], ["In", "2a", 0.7997, 0, 0.2678], ["S", "2a", 0.0945, 0, 0.0434], ["S", "2a", 0.2037, 0, 0.7354], ["S", "2a", 0.344, 0, 0.4513], ["S", "2a", 0.4657, 0, 0.8435], ["S", "2a", 0.5982, 0, 0.5323], ["S", "2a", 0.7033, 0, 0.2445], ["S", "2a", 0.8449, 0, 0.9515], ["S", "2a", 0.9632, 0, 0.3121]], "relaxed_in": "r²SCAN+rVV10", "starting_structure": "a calculated one from the Materials Project"}, "values": {"conductivity_W_per_m_K": 4.9, "conductivity_by_axis_W_per_m_K": {"a": 1.6, "b": 6.6, "c": 6.4}, "isotopically_pure_conductivity_W_per_m_K": 4.9, "conductivity_in_100_nm_grains_W_per_m_K": 3.0, "conductivity_by_axis_within_one_100_nm_grain_W_per_m_K": {"a": 0.7, "b": 4.5, "c": 3.9}, "frequency_below_which_heat_is_carried_in_100_nm_grains_cm-1": {"50%": 54, "90%": 96}, "percent_of_heat_by_the_lowest_three_branches_in_100_nm_grains": 41, "lattice_thermal_diffusivity_mm2_per_s": 3.0, "isochoric_heat_capacity_MJ_per_m3_K": 1.64, "heat_carriers": {"median_free_path_nm": 47, "median_speed_km_per_s": 2.2, "median_lifetime_ps": 22, "percent_of_heat_capacity_that_carries_half_the_heat": 1.2}, "heat_carriers_along_the_best_direction": {"median_speed_km_per_s": 1.7, "median_lifetime_ps": 16, "percent_of_heat_capacity_that_carries_half_the_heat": 1.2}, "heat_carriers_along_the_worst_direction": {"median_speed_km_per_s": 1.6, "median_lifetime_ps": 78, "percent_of_heat_capacity_that_carries_half_the_heat": 0.07}, "frequency_below_which_heat_is_carried_cm-1": {"50%": 44, "90%": 90}, "percent_of_heat_by_frequency_cm-1": {"0 to 20": 16, "20 to 40": 30, "40 to 60": 24, "60 to 80": 16, "80 to 100": 8, "100 to 120": 2, "over 120": 4}, "percent_of_heat_by_branch": {"1": 16, "2": 23, "3": 15, "4": 11, "5": 6, "6": 5, "7 to 42": 25}, "modes_that_carry_the_most_heat": [{"branch": 3, "at": "q = (0, 0, 1/7)", "equivalent_wavevectors": 2, "frequency_cm-1": 33, "speed_km_per_s": 4.4, "lifetime_ps": 56, "percent_of_heat": 2.5}, {"branch": 2, "at": "q = (0, 1/13, 0)", "equivalent_wavevectors": 2, "frequency_cm-1": 17, "speed_km_per_s": 2.6, "lifetime_ps": 140, "percent_of_heat": 2.1}, {"branch": 2, "at": "q = (1/3, 1/13, 0)", "equivalent_wavevectors": 4, "frequency_cm-1": 19, "speed_km_per_s": 2.6, "lifetime_ps": 94, "percent_of_heat": 2.0}, {"branch": 3, "at": "q = (1/3, 0, 0)", "equivalent_wavevectors": 2, "frequency_cm-1": 17, "speed_km_per_s": 3.6, "lifetime_ps": 120, "percent_of_heat": 1.9}, {"branch": 3, "at": "q = (1/3, 0, −1/7)", "equivalent_wavevectors": 2, "frequency_cm-1": 35, "speed_km_per_s": 4.2, "lifetime_ps": 56, "percent_of_heat": 1.9}, {"branch": 1, "at": "q = (1/3, 1/13, 0)", "equivalent_wavevectors": 4, "frequency_cm-1": 17, "speed_km_per_s": 2.3, "lifetime_ps": 81, "percent_of_heat": 1.4}, {"branch": 2, "at": "q = (0, 1/13, 1/7)", "equivalent_wavevectors": 4, "frequency_cm-1": 24, "speed_km_per_s": 2.5, "lifetime_ps": 61, "percent_of_heat": 1.3}, {"branch": 3, "at": "q = (0, 1/13, 0)", "equivalent_wavevectors": 2, "frequency_cm-1": 30, "speed_km_per_s": 3.8, "lifetime_ps": 40, "percent_of_heat": 1.2}], "heat_capacity_weighted_anharmonic_linewidth_percent_of_frequency": 2.2, "cubic_forces_at_classical_thermal_displacements_percent_of_harmonic": 20, "four_phonon_percent_of_heat_carrying_phonons_scattering": 9, "tunnelling_percent_of_conductivity": 3}, "ground_state": {"method": "r²SCAN+rVV10", "program": "dft", "energy_above_hull_meV_per_atom": 37, "magnetic_order": "antiferromagnetic"}, "notes_on_the_results": {"notes": ["The forces are those of the antiferromagnetic state that was calculated, at 0 K. Its spins then have less symmetry than the crystal, so the fit averages the force constants over their domains, and misses the harmonic forces by 0.8%. Heat that the spins carry is left out, and so is their scattering of phonons. That scattering would lower the lattice's part, above all where the spins are disordered. In our test at 300 K, MnF₂, MnO and MnTe, and NiO and Fe₂O₃ with a U, came out at 0.7 to 1.4 times their measured conductivities, but Cr₂O₃ at 3.4 times.", "The conductivity would be 10% higher without four-phonon scattering, and 4% lower in the relaxation-time approximation.", "Our own correction for the longest sound waves, which phono3py's mesh samples poorly, gives 11% of the conductivity.", "The grains' walls are taken to scatter every phonon. The conductivity in grains includes 0.16 W/(m K) of tunnelling, which was calculated again with the walls' scattering added to the modes' widths. The values by axis within one grain include tunnelling.", "Tunnelling isn't calculated again for the mean values without four-phonon scattering and with one isotope of each element, but is held at 0.16 W/(m K).", "By the fitted force constants, the lowest optical mode at Γ is 32 cm⁻¹, with 69% of its kinetic energy on In (26% on In4 and 26% on In1) and 23% on S; and the lowest mode of the waves that double the cell, at the zone-boundary point q = (1, 0, 0), is 18 cm⁻¹, moving the atoms mostly along c, with 51% of its kinetic energy on In (21% on In3 and 11% on In2), 32% on S and 10% on Mn. Under 40 cm⁻¹ the fit can be off by tens of cm⁻¹, and can hide a weak instability. A mode can be low because its atoms are heavy, so these shares needn't show which atom is held most loosely.", "A separate calculation of its harmonic spectrum, by frozen waves, found no imaginary mode at its own wavevectors."]}, "run_times": {"this_property": ["Drawing of randomly displaced supercells: 3 s on 4 vCPUs (Intel Xeon).", "r²SCAN+rVV10 single point, 74 runs (spin-polarised): from 22 s (84 atoms, 3 k-points) to 2.5 min (140 atoms, 6 k-points) on 16 vCPUs, summing to 75 min.", "PBEsol+U single point, 2 runs (28 atoms, spin-polarised): 17 s (18 k-points) and 35 s (96 k-points) on 16 vCPUs (AMD EPYC).", "PBEsol+U relaxation, 2 runs (28 atoms, spin-polarised): 47 s (60 k-points, 2 steps) and 1.7 min (36 k-points, 8 steps) on 16 vCPUs (AMD EPYC).", "PBEsol+U single point with band energies, 2 runs (28 atoms, 60 k-points, spin-polarised): 61 s (bands at 29 k-points) and 2.3 min (bands at 131 k-points) on 16 vCPUs (AMD EPYC).", "PBEsol+U DFPT permittivity and Born charges with their ground state (28 atoms, 36 k-points, 90-point k-mesh for the density and further k-points of its own for the field's response, spin-polarised): 8.2 min on 32 vCPUs (AMD EPYC).", "phono3py and FourPhonon, phonon Boltzmann transport with three-phonon scattering and randomly sampled four-phonon processes, after a fit of force constants to given forces (14 atoms, 546 three-phonon q-points): 10 min on 16 vCPUs (AMD EPYC).", "Together these used 29 vCPU-hours."]}}